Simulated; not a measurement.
{"formula": "Ni3Ga2S2", "space_group": "R-3m", "property": "relaxed structure and formation energy", "method": {"name": "r²SCAN", "program": "dft", "known_error": "On magnetic metals in our tests, it missed measured formation enthalpies by 0.08 eV per atom and volumes by 2% on average. Its competing phases and elements may have used any of our builds. Put on one zero, their energies agreed within 0.13 meV per atom in nine of ten, but about one magnetic run in fifty ended in another state."}, "notes": ["A learned potential took the relaxation's first steps, and DFT finished it. No distortion of lower symmetry was looked for, except any that an order of spins or orbitals brings, so the crystal may be unstable against one.", "The hull is built from a list of measured and predicted phases of these elements, in the same method. Most of those were relaxed by a learned potential and then loosely by DFT, which in a few left the potential's cell as it was.", "In our tests the cohesive energies of 22 transition metals missed by 0.4 eV per atom on average, and a compound carries its elements' errors in proportion.", "The states at the Fermi level are averaged over about 0.1 eV.", "A label such as Ga1 counts that element's sites, in the structure's order.", "Our list of phases has no other structure of this formula, so none was compared."], "caution": "Some of these results are doubtful; see the notes after them.", "structure": {"cell": {"a": 5.171, "c": 12.829}, "sites": [["Ni", "9d", 0.5, 0, 0.5], ["Ga", "3a", 0, 0, 0], ["Ga", "3b", 0, 0, 0.5], ["S", "6c", 0, 0, 0.2858]], "relaxed_in": "r²SCAN", "before_relaxation": {"source": "a calculated one from the Alexandria database", "space_group": "R-3m", "cell": {"a": 5.221, "c": 12.953}, "sites": [["Ni", "9d", 0.5, 0, 0.5], ["Ga", "3a", 0, 0, 0], ["Ga", "3b", 0, 0, 0.5], ["S", "6c", 0, 0, 0.2857]]}}, "values": {"formation_energy_eV_per_atom": -0.417, "energy_above_hull_meV_per_atom": 106, "cohesive_energy_eV_per_atom": 4.07, "band_gap_eV": 0.0, "states_at_fermi_level_per_eV_per_atom": 0.48, "unenhanced_sommerfeld_coefficient_mJ_per_K2_per_mol_of_atoms": 1.12, "density_g_per_cm3": 6.37, "volume_Å3_per_atom": 14.14, "magnetic_order": "ferromagnetic", "kind_of_order_is_decided_in_this_method": false, "net_moment_μB_per_formula_unit": 0.41, "dimensions_of_bonding": 3, "is_polar": false, "nearest_neighbours_Å": {"Ni–S": 2.14, "Ni–Ga": 2.59}, "neighbours": {"Ni": "2 S at 2.14 Å (180° apart), 4 Ni at 2.59 Å and 4 Ga (2 at 2.59 and 2 at 2.61 Å)", "Ga1": "6 Ni at 2.61 Å and 6 S at 3.05 Å", "Ga2": "6 Ni at 2.59 Å and 2 S at 2.75 Å", "S": "3 Ni at 2.14 Å and 4 Ga (1 at 2.75 and 3 at 3.05 Å)"}, "shortest_distances_of_other_pairs_Å": {"Ga–Ga": 3.67}, "lowest_mixture_of_other_formulas": [{"formula": "Ni5Ga3", "space_group": "Cmmm", "share_of_atoms": 0.457, "formation_energy_eV_per_atom": -0.359, "structure_is_from": "the Materials Project"}, {"formula": "NiGa2S4", "space_group": "P-3m1", "share_of_atoms": 0.4, "formation_energy_eV_per_atom": -0.744, "structure_is_from": "the Materials Project"}, {"formula": "Ni3S2", "space_group": "R32", "share_of_atoms": 0.143, "formation_energy_eV_per_atom": -0.432, "structure_is_from": "the Materials Project"}], "energy_above_that_mixture_meV_per_atom": 106}, "notes_on_the_results": {"notes": ["Through its 6 S, Ga1 shares edges with 6 Ga, and corners with 6 Ga (Ga–S–Ga 78°). Through its 2 S, Ga2 shares corners with 6 Ga (Ga–S–Ga 78°). That count leaves out Ni.", "The formation energy is relative to ferromagnetic fcc Ni, α-Ga and orthorhombic S₈.", "The relaxed crystal is itself among the listed phases, one built by analogy with a form of Ni₃In₂S₂.", "The magnetic order is undecided, since the lowest states are too close to rank with confidence. DFT often gives a metal weak moments that the real one lacks, so this one's may not be real."]}, "run_times": {"relaxation_and_ground_state": ["The learned potential PET-OMat, first guess at the structure, which DFT may not use (7 atoms): 7 s on 4 vCPUs (AMD EPYC).", "r²SCAN single point, 10 runs: from 8 s (7 atoms, 98 k-points, spin-polarised) to 28 s (7 atoms, 1,024 k-points, spin-polarised) on 4 vCPUs, summing to 2.4 min.", "r²SCAN single point, 3 runs (14 atoms, spin-polarised, light settings): from 13 s to 17 s (both of those: 200 k-points) on 16 vCPUs (AMD EPYC), summing to 44 s.", "r²SCAN relaxation (7 atoms, 7×7×7 k-mesh, spin-polarised, 5 steps): 9 s on 16 vCPUs (AMD EPYC).", "r²SCAN single point with band energies (7 atoms, 1,024 k-points, bands at 247 k-points, spin-polarised): 18 s on 16 vCPUs (AMD EPYC).", "Together these used 29 vCPU-minutes."]}}